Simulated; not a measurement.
{"material": "amorphous Y₅₀Si₂₉Zr₂₁ oxide", "nominal_atomic_percent": {"O": 63.64, "Si": 10.55, "Y": 18.18, "Zr": 7.64}, "how_its_cells_were_made": "The learned potential PET-MAD-S 1.6 cooled 6 melts of about 99 atoms (starting temperature 3900 to 4300 K) at 85 to 96 K/ps, with its pressure corrected to DFT's, to 45% of their starting temperature, and then to 300 K in a few ps. VASP, in r²SCAN+rVV10 without spin, then relaxed each glass's atoms and volume at 0 K. Springs kept the hot anions from pairing. So fast a quench leaves more disorder than a real glass has, and the composition may really crystallise or unmix.", "cell": "Number 3 of 6. One cell's values scatter about the glass's.", "atoms_in_the_cell": {"O": 63, "Si": 10, "Y": 18, "Zr": 8}, "structure": {"method": "A learned potential's quench, last relaxed in r²SCAN+rVV10 by our DFT code.", "cubic_cell_side_angstrom": 11.034, "positions_angstrom": {"O": [[0.46, 9.29, 3.84], [7.05, 0.94, 2.69], [5.71, 7.79, 4.98], [6.29, 0.55, 6.92], [9.4, 6.82, 7.3], [0.04, 5.0, 2.95], [3.34, 5.01, 2.7], [3.51, 1.52, 1.29], [3.3, 10.42, 8.75], [10.96, 0.11, 8.06], [3.05, 8.06, 8.11], [0.15, 8.74, 6.57], [9.19, 10.78, 3.35], [1.68, 4.51, 9.19], [9.9, 1.4, 10.49], [7.26, 9.13, 2.65], [4.65, 2.35, 6.69], [6.9, 3.83, 9.32], [0.75, 1.15, 4.9], [9.73, 2.86, 2.87], [4.68, 2.68, 3.37], [10.88, 3.76, 5.6], [5.3, 8.78, 7.41], [9.02, 8.36, 5.15], [5.14, 7.83, 1.97], [5.15, 10.49, 1.51], [5.88, 4.95, 3.4], [0.1, 7.11, 1.03], [4.76, 5.02, 5.8], [7.38, 5.72, 5.34], [0.57, 6.96, 8.88], [1.88, 1.43, 10.15], [8.94, 5.72, 10.01], [5.24, 0.91, 10.42], [1.36, 2.53, 7.26], [5.06, 3.73, 1.05], [2.44, 8.1, 10.64], [4.22, 5.8, 8.36], [2.29, 3.16, 4.94], [10.74, 9.28, 10.07], [7.54, 2.44, 0.53], [6.85, 3.22, 5.1], [4.24, 3.36, 9.37], [6.62, 10.54, 4.68], [10.77, 6.4, 5.15], [6.54, 6.32, 0.07], [8.8, 0.89, 5.98], [8.22, 9.84, 7.58], [2.09, 5.67, 6.54], [8.7, 6.1, 2.96], [2.77, 9.45, 2.48], [3.0, 8.68, 4.97], [8.23, 8.16, 10.33], [5.04, 9.04, 10.06], [8.01, 1.21, 8.58], [4.06, 0.41, 4.44], [6.78, 6.59, 8.57], [3.52, 5.58, 10.95], [1.77, 7.18, 3.28], [10.07, 3.41, 8.62], [7.75, 10.57, 0.41], [10.18, 3.91, 0.54], [1.24, 2.91, 1.87]], "Si": [[7.88, 0.37, 7.16], [10.85, 3.7, 1.99], [0.95, 2.55, 5.69], [7.6, 10.57, 3.4], [1.96, 8.76, 3.73], [7.61, 6.68, 9.94], [4.28, 9.13, 8.59], [10.14, 7.59, 6.09], [4.69, 4.13, 2.6], [6.16, 4.68, 5.08]], "Y": [[10.33, 10.54, 5.34], [4.79, 9.5, 3.71], [3.3, 3.88, 7.33], [3.11, 7.16, 1.46], [1.17, 9.33, 8.44], [1.69, 5.23, 4.39], [9.03, 1.21, 1.54], [9.13, 4.46, 4.34], [2.72, 3.28, 0.03], [10.44, 7.32, 3.04], [5.81, 1.93, 8.62], [0.04, 5.1, 7.62], [6.82, 6.99, 3.28], [3.39, 10.79, 10.99], [7.28, 7.89, 6.74], [2.62, 1.59, 3.32], [4.01, 7.15, 6.31], [8.98, 10.47, 9.64]], "Zr": [[2.52, 6.44, 9.38], [6.34, 9.14, 0.65], [8.76, 3.43, 10.16], [5.6, 1.46, 5.19], [0.32, 1.78, 8.99], [5.72, 1.58, 1.19], [5.35, 5.05, 9.87], [10.33, 7.37, 10.39]]}}, "density": {"method": "The volume that VASP's r²SCAN+rVV10 gave after the learned potential's quench.", "known_error": "It was 4% from the measured density (root mean square) in 45 oxide glasses and dense films.", "g_per_cm3": 4.47}, "thermal_conductivity": {"method": "Calculated by the harmonic theory of Allen and Feldman, in r²SCAN+rVV10 without spin, by our plane-wave PAW DFT code. That relaxed the cell's atoms again at its volume, to 0.003 eV/Å, and found its force constants by perturbation theory, at 500 eV and Γ. They were interpolated to 4×4×4 wavevectors, with the long-ranged forces of the Born charges. A mode's diffusivity sums its couplings to the others by the heat flux, and we gave that sum's delta function a Gaussian's standard deviation of 1.2 meV, which is four spacings of the lower half of the modes. The modes have Bose–Einstein statistics, and the structure is frozen at every temperature. Anharmonicity, the long free paths of sound waves, any electrons' heat and a film's interfaces are left out.", "known_error": "It usually reads low, and it failed its check on films. For about 55 bulk oxide glasses at room temperature, it gave a median 0.8 of the measured value, and 0.65 to 1.1 for eight in ten. About a quarter of those were measured as diffusivities, which we multiplied by our own heat capacities. For 19 oxide and nitride films the median was 0.8 too, but that range was 0.5 to 1.6, and it predicted the changes between one laboratory's films no better than assuming none. In–Zn and In–Ga–Zn oxides read 0.45 to 0.75, and no oxide of Hf or Zr could be checked. Other temperatures are nearly unchecked, and the cold values can be much lower still, as Si₃N₄'s was at 100 K.", "at_300_k_w_per_m_k": 0.751, "along_x_y_and_z_at_300_k_w_per_m_k": [0.785, 0.755, 0.713], "by_temperature_w_per_m_k": {"100 K": 0.4, "150 K": 0.54, "200 K": 0.637, "250 K": 0.704, "300 K": 0.751, "400 K": 0.81, "500 K": 0.844, "600 K": 0.864}}, "dielectric_response": {"method": "Perturbation theory in r²SCAN+rVV10 by our DFT code, on a shifted 2×2×2 mesh, with the ions' part from the harmonic modes at Γ. One soft mode can dominate that part in a cell.", "known_error": "These weren't themselves checked against measurements. In 356 oxide cells both constants were a median 2% above those of a method in VASP, whose static constant erred by about 25% against measured oxides. That one was 1.6 to 1.8 times too high for five of nine films with much La or Zr, and only 0.4 to 0.6 of the four highest measured constants, those of Nb₂O₅, SrTa₂O₆, LaLuO₃ and a bismuth borate.", "electronic_dielectric_constant": 3.53, "static_dielectric_constant": 14.1, "mean_born_charges_e": {"O": -2.16, "Si": 3.12, "Y": 3.73, "Zr": 4.7}}, "run_times": ["r²SCAN+rVV10 relaxation, perturbation theory with a field and Allen–Feldman sums in our DFT code (99 atoms): 528 s on 16 vCPUs (AMD EPYC)."]}